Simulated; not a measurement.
{"property": "binding energies and charge levels of a defect pair", "host": "In₀.₅Ga₀.₅As, with In and Ga in alternate (001) planes (the real alloy is mostly random)", "formula": "InGaAs2", "space_group": "P-4m2", "defect": "Be on a site of Ga next to Zn on a site of Ga", "symbol": "Be_Ga–Zn_Ga", "method": "The defects' values and the gaps are calculated by DFT, and not measured. The main ones are the hybrid HSE06's, with r²SCAN's beside them where those were obtained. The program is the DFT code, a plane-wave PAW code, at 420 eV, with one mean-value k-point in each supercell. In every functional the cell is held at r²SCAN's lattice, and the host's sites and the distances between them are r²SCAN's. At each charge r²SCAN relaxed many starts in the small cell (sites, bonds made or broken, spins and random moves), and the best of those in the main cell. HSE06 then relaxed the best few at the charges that might be stable, with further starts where a carrier might settle on one atom. In the main cell the lowest states' energies add r²SCAN's change from that k-point to a 2×2×2 mesh. Charged cells have Kumagai and Oba's correction (Phys. Rev. B 89, 195205), by our own code, with the static permittivity. Band edges are the perfect crystal's in the same functional, a hybrid's from a coarse mesh plus r²SCAN's change to a fine one, and they aren't shifted to the measured gap. As a check of the size, r²SCAN's lowest structures were relaxed again in the large cell. There is no spin–orbit coupling, dispersion term or vibrational energy. Each run's spin is collinear and fixed. Open shells with no net spin were tried only on dangling bonds in a covalent crystal, or where some moments had turned over by themselves. Holes on separate anions were mostly tried only with parallel spins, so their net spin is undecided.", "known_error": "Against 60 measured levels of pairs, most of them in Si and none a deep one in an oxide, this method's HSE06 missed by 0.09 eV on average and by at most 0.42, so close levels or spins may be in the wrong order, and 14 of the 60 came out metastable or at or beyond a band's edge. Against 18 measured binding energies HSE06 missed by 0.21 eV on average and by at most 0.74, nearly always binding too strongly. Other functionals' values weren't checked against measurements. Levels in wide-gap oxides and nitrides are probably less sure, since they move with the share of exact exchange. The large cell moved about 95% of r²SCAN's levels and bindings by 0.09 eV or less, though it tends to move a layered host's further. Searching 61 defects again, with three times the random moves, found a lower state in HSE06 for 5 of them, by 0.2 to 0.5 eV, and at 7 of 183 stable charges.", "definitions": "The two parts are nearest neighbours of their kinds of site, and an interstitial lies beside its partner or on an atom beside it. A binding energy is the separate parts' energy less the pair's, so it's positive where they attract. At a fixed charge the parts share it in the cheapest way that their counted states allow, which may leave a hole (h⁺) or an electron (e⁻) to the crystal. At a given Fermi level each has its own stable charge, and electrons come and go at that level. A neutral defect is the lowest of its neutral state and its charged ones with their carriers given to the crystal, at the band's edge or self-trapped. Each charge has the lowest sites, shape and spin that were found for it, so a level may join states on unlike sites. Levels are thermodynamic. Stable charges, structures and unlabelled values are HSE06's. A level at or just beyond an edge is of a localised state, and may lie inside the real gap, above all where HSE06's is too narrow. Another functional's values are for the same charges, from its own valence band, and may lie outside its own gap. They're left out where no such state was obtained in it, or its lowest isn't counted. A state isn't counted if a carrier has over 30% of its weight spread on the far half of the atoms, so shallow, hydrogen-like levels are missing, and such a donor or acceptor shows as charged across the gap. Nor is one in which the host breaks down at an extreme charge, by joining its anions with more holes than the parts bring or by further atoms leaving their sites, though most that have a milder charge's shape do count, as do most pairs with v_O at +2. Such states weren't searched in full. A state's energy is its cell's less the perfect cell's, with its electrons exchanged at the valence band's top and no reservoir for its atoms. Its nearest atoms are in Å from its middle. An atom's moment is the spin in its share of the cell, which can be a neighbour's dangling bond's. A small v is a vacancy.", "notes_with_values_in_HSE06_unless_they_name_another_method": [], "band_gap_eV": {"HSE06": 0.63, "r2SCAN": 0.29}, "binding_energies": {"at_fixed_charge": [{"reaction": "Be_Ga(-1) + Zn_Ga(-1) → Be_Ga–Zn_Ga(-2)", "binding_eV": {"HSE06": -0.26, "r2SCAN": -0.26, "r2SCAN_in_the_large_cell": -0.25}}], "by_fermi_level_in_HSE06": [{"fermi_level": "the valence band's top", "reaction": "Be_Ga(-1) + Zn_Ga(-1) → Be_Ga–Zn_Ga(-2)", "binding_eV": {"HSE06": -0.26}}, {"fermi_level": "mid-gap", "reaction": "Be_Ga(-1) + Zn_Ga(-1) → Be_Ga–Zn_Ga(-2)", "binding_eV": {"HSE06": -0.26}}, {"fermi_level": "the conduction band's bottom", "reaction": "Be_Ga(-1) + Zn_Ga(-1) → Be_Ga–Zn_Ga(-2)", "binding_eV": {"HSE06": -0.26}}], "between_neutral_defects_in_HSE06": {"binding_eV": {"HSE06": -0.26}, "with_their_carriers_in_the_crystal": ["Be_Ga–Zn_Ga(-2)", "Be_Ga(-1)", "Zn_Ga(-1)"]}, "further_apart_in_r2SCAN": {"charge": -2, "about": "Some pairings beyond nearest neighbours, on the nearest pair's kinds of site, each relaxed once at its spin, with no search. A negative energy means that it's bound more strongly.", "pairings": [{"sites_apart_Å": 5.87, "energy_above_the_nearest_pair_eV": {"r2SCAN": -0.07}}, {"sites_apart_Å": 5.92, "energy_above_the_nearest_pair_eV": {"r2SCAN": -0.08}}]}}, "stable_charges_in_HSE06": [-2], "charge_transition_levels": [], "levels_at_or_just_beyond_an_edge_in_HSE06": [{"transition": "(0/-2)", "above_valence_band_eV": {"HSE06": -0.09, "r2SCAN": -0.32, "r2SCAN_in_the_large_cell": -0.33}, "below_conduction_band_in_HSE06_eV": 0.72}], "parts_alone": {"Be_Ga": {"stable_charges_in_HSE06": [-1], "charge_transition_levels": []}, "Zn_Ga": {"stable_charges_in_HSE06": [-1], "charge_transition_levels": []}}, "states": [{"method": "HSE06, with r²SCAN's change to the finer mesh in its energy", "charge": 0, "stable_for_fermi_levels_eV": null, "net_spin_μB": 0, "structure": "One Zn lies 0.46 Å from a 4-fold site of Ga, with 3 As at 2.42 Å. One Be lies 0.33 Å from a 4-fold site of Ga, with 4 As at 2.24 to 2.28 Å. Those two atoms are 4.52 Å apart. Of the host's other atoms, these have drawn together: As–As from 4.15 to 2.54 Å. Of the host's other atoms, these have drawn apart: Ga–As from 2.48 to 3.71 Å.", "energy_eV": {"HSE06": 4157.575}, "of_which_Kumagai_Oba_correction_eV": 0}, {"method": "HSE06, with r²SCAN's change to the finer mesh in its energy", "charge": -2, "stable_for_fermi_levels_eV": [0.0, 0.63], "net_spin_μB": 0, "structure": "One Be lies on a 4-fold site of Ga, with 4 As at 2.28 to 2.34 Å. One Zn lies on a 4-fold site of Ga, with 4 As at 2.47 to 2.51 Å. Those two atoms are 4.08 Å apart.", "energy_eV": {"HSE06": 4157.4}, "of_which_Kumagai_Oba_correction_eV": 0.395, "nearest_atoms": ["Be -2.04 0.00 0.00", "Zn 2.04 0.00 0.00", "As -0.11 0.01 -1.21", "As -3.99 0.01 -1.23", "As -2.02 -1.93 1.31", "As -2.02 1.94 1.30", "As 2.11 -2.07 1.39", "As 2.11 2.08 1.39", "As 4.18 0.01 -1.31"]}], "search": {"charges_tried": [-4, -3, -2, -1, 0, 1, 2], "r2SCAN_relaxations_in_the_small_cell": 290, "r2SCAN_relaxations_in_the_main_cell": 16, "HSE06_relaxations": 3}, "host_crystal": {"lattice": "relaxed in r²SCAN", "primitive_cell_Å": ["4.1527 0.0000 0.0000", "0.0000 4.1527 0.0000", "0.0000 0.0000 5.9236"], "atoms_Å": ["In 0.0000 0.0000 0.0000", "Ga 2.0764 2.0764 2.9618", "As 0.0000 2.0764 1.5987", "As 2.0764 0.0000 4.3249"], "static_permittivity_in_r2SCAN_xx_yy_zz": [13.7, 13.7, 13.3], "supercells": {"small": {"atoms": 64, "nearest_image_Å": 11.7}, "main": {"atoms": 216, "nearest_image_Å": 17.6, "matrix": [[3, -3, 0], [3, 3, 0], [0, 0, 3]], "k_point": [0.23, -0.23, -0.25]}, "large": {"atoms": 408, "nearest_image_Å": 24.2}}}, "run_times": ["search of many r²SCAN relaxations, four at a time, in the small cell, 11 runs (64 atoms): 554 to 2,488 s each on 16 vCPUs (AMD EPYC).", "r²SCAN relaxation, in the main cell, 19 runs: 7 to 21 s each on one H100.", "HSE06 band edges, in the primitive cell (4 atoms): 13 s on 32 vCPUs (AMD EPYC).", "r²SCAN band edges, in the primitive cell, 2 runs (4 atoms): 5 to 14 s each on 32 vCPUs (AMD EPYC).", "HSE06 relaxation, in the main cell, 4 runs: 20 to 22 s each on one H100.", "r²SCAN single point, in the main cell on 2×2×2 k-points, 7 runs: 12 to 13 s each on one H100.", "r²SCAN single point, in the main cell, 2 runs: 6 s each on one H100.", "r²SCAN relaxation, in the large cell, 3 runs: 15 to 19 s each on one H100."]}